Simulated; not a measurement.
{"formula": "YScMgGa", "space_group": "F-43m", "property": "Bader charges", "method": {"name": "r²SCAN, with Bader's analysis of the density", "program": "our DFT code", "known_error": "In our tests on over 100 crystals, our DFT code's and VASP's mean charges of an element differed by 0.01 e in the median, and by about 0.3 e at most, in perchlorates, where our DFT code's match a calculation with all the electrons."}, "notes": ["A Bader charge is not an oxidation state: in a salt it's usually smaller, and in an alloy it also counts how the atoms share the space.", "Our own script averages the atoms' charges, and gives any maximum of the density on a bond between two like atoms of a non-metal or metalloid to those atoms.", "Electrons between the atoms, as in an electride, count as an atom's unless the density has a maximum there."], "values": {"mean_charges_e": {"Y": 1.2, "Sc": 1.2, "Mg": 0.24, "Ga": -2.65}, "mean_basin_volumes_Å3": {"Y": 19.0, "Sc": 15.1, "Mg": 16.9, "Ga": 38.1}}, "structure": {"cell": {"a": 7.09}, "sites": [["Y", "4a", 0, 0, 0], ["Sc", "4b", 0.5, 0.5, 0.5], ["Mg", "4c", 0.25, 0.25, 0.25], ["Ga", "4d", 0.75, 0.75, 0.75]], "relaxed_in": "r²SCAN", "starting_structure": "a calculated one from the Alexandria database"}, "ground_state": {"method": "r²SCAN", "program": "our DFT code", "energy_above_hull_meV_per_atom": 88, "magnetic_order": "none"}, "run_times": {"this_property": ["Our DFT code, r²SCAN single point with Bader charges (4 atoms, 13×13×13 k-mesh): 7 s on 4 vCPUs (AMD EPYC)."]}}